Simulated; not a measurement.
{"formula": "Ra2OsO6", "space_group": "Fm-3m", "property": "band gap", "method": {"name": "HSE06, without phonons or spin–orbit coupling, but for the values that name the coupling", "program": "dft", "known_error": "In our tests on 13 compounds of Ru, Rh or Os without moments, to which it gave under 2.3 eV, HSE06's gap was always wider than the measured one, by 0.35 eV on average."}, "notes": ["The change that spin–orbit coupling makes to the gap is from HSE06 made self-consistent with it.", "The remaining notes are on the crystal's structure and ground state.", "Nearly all the compounds of Ra from which the hull is built are copies of like elements' compounds, so a missing competing phase is likelier than usual."], "values": {"band_gap_eV": 2.32, "gap_type": "indirect, but nearly direct", "valence_top_at": "Γ", "conduction_bottom_at": "X", "least_direct_gap_eV": 2.34, "least_direct_gap_at": "X", "band_gap_with_spin_orbit_eV": 2.29, "least_direct_gap_with_spin_orbit_eV": 2.31}, "structure": {"cell": {"a": 8.4}, "sites": [["Ra", "8c", 0.25, 0.25, 0.25], ["Os", "4a", 0, 0, 0], ["O", "24e", 0.2202, 0, 0]], "relaxed_in": "r²SCAN", "starting_structure": "a guess, made by putting other elements into another crystal's structure, with its cell estimated from like compounds, by learned potentials and a fit to DFT's volumes"}, "ground_state": {"method": "r²SCAN", "program": "dft", "energy_above_hull_meV_per_atom": 0, "band_gap_eV": 1.46, "band_gap_with_spin_orbit_eV": 1.43, "magnetic_order": "none"}, "run_times": {"this_property": ["HSE06 single point with band energies, 2 runs (9 atoms): 7 s (3×3×3 k-mesh, bands at 1 k-point) and 26 s (5×5×5 k-mesh, bands at 3 k-points) on 16 vCPUs (Intel Xeon).", "HSE06+SOC single point with band energies (9 atoms, 3×3×3 k-mesh, bands at 1 k-point): 93 s on 32 vCPUs (Intel Xeon).", "Together these used 58 vCPU-minutes."]}}